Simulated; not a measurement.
{"formula": "CuBS0.219Se1.781", "space_group": "I-42d", "property": "random alloy", "of": {"alloy": "CuB(S1-xSex)2", "x": 0.891}, "method": {"name": "r²SCAN on a special quasirandom cell of 128 atoms, at 0 K and without the entropy of mixing; the gap is HSE06's without spin–orbit coupling, self-consistent on one k-point, plus what a dense mesh adds in the end members, and with degenerate band edges averaged", "program": "The DFT code, and icet 4.0 for the arrangement", "known_error": "In our tests on 14 alloys of tetrahedral semiconductors, the gap (with spin–orbit coupling, where that was calculated) was on average 0.2 eV narrower than the measured one (mostly at low temperature); outside the nitrides the bowing was on average 0.1 eV off, and usually too small; and six alloys' interaction parameters lay on average 0.03 eV from those fitted to phase diagrams, usually above."}, "notes": ["A point with no name holds a band edge of an end member, and in the alloy may lie on a valley's slope.", "The gap with spin–orbit coupling is HSE06's, less the 0.02 eV that the coupling takes from the end members' gaps in r²SCAN, in proportion.", "The distances are means over each shared site's 4 nearest atoms.", "Coordinates of k are in the reciprocal axes of the conventional cell."], "structure": {"cell": {"a": 5.255, "c": 9.597}, "sites": [["Cu", "4a", 0, 0, 0], ["B", "4b", 0, 0, 0.5], [{"S": 0.109, "Se": 0.891}, "8d", 0.2971, 0.25, 0.125]], "relaxed_in": "r²SCAN", "starting_structure": "one between the relaxed CuBS2 and CuBSe2, both begun in the structure of CuBS2, which is a calculated one from the Materials Project"}, "values": {"band_gap_eV": 2.38, "band_gap_with_spin_orbit_eV": 2.36, "gap_type": "direct", "valence_top_at": "Γ", "conduction_bottom_at": "Γ", "gaps_to_the_conduction_edge_at_other_points_eV": {"near k = (0.23, 0, 1)": 2.62, "near k = (0.63, 0, 0)": 2.75}, "bowing_at_this_x_eV": 0.5, "end_members_gaps_in_this_structure_eV": {"CuBS2": 2.76, "CuBSe2": 2.39}, "mixing_energy_meV_per_atom": 4.5, "interaction_parameter_eV_per_shared_site": 0.093, "formation_energy_eV_per_atom": -0.21, "density_g_per_cm3": 5.56, "volume_Å3_per_atom": 16.56, "volume_above_vegards_law_percent": 0.0, "mean_nearest_neighbour_distances_Å": {"Cu–S": 2.27, "Cu–Se": 2.38, "B–S": 1.96, "B–Se": 2.09}}, "ground_state": {"method": "r²SCAN", "program": "dft", "energy_above_hull_meV_per_atom": 45}, "notes_on_the_results": {"notes": ["Among measured and predicted phases the hull is of Cu3BSe4 (I-42m), BSe (C2/m) and BS (C2/m), and lies 40 meV per atom below the end members in this structure, from which the mixing energy is taken.", "The structure is the supercell's average, in CuBS2's symmetry, and the atoms lie up to 0.20 Å from its sites. A learned potential took the relaxation's first steps, and DFT finished it.", "The formation energy is relative to fcc Cu, α-rhombohedral B, trigonal Se and orthorhombic S₈."]}, "run_times": {"this_property": ["r²SCAN single point, 2 runs (8 atoms): 6 s (75 k-points, spin-polarised) and 7 s (400 k-points) on 4 vCPUs (AMD EPYC).", "r²SCAN relaxation (8 atoms, 75 k-points, 5 steps): 6 s on 4 vCPUs (AMD EPYC).", "r²SCAN single point with band energies, 2 runs (8 atoms, 75 k-points): 5 s (bands at 3 k-points) and 8 s (bands at 61 k-points) on 4 vCPUs (AMD EPYC).", "The learned potential PET-MAD, first guess at the structure, which DFT may not use (8 atoms): 13 s on 4 vCPUs (AMD EPYC).", "r²SCAN single point, 4 runs (8 atoms): from 7 s (128 k-points) to 11 s (288 k-points) on 4 vCPUs (AMD EPYC), summing to 37 s.", "r²SCAN relaxation (8 atoms, 75 k-points, 5 steps): 10 s on 4 vCPUs (AMD EPYC).", "r²SCAN relaxation (128 atoms, 2×2×2 k-mesh, 4 steps): 2.6 min on 16 vCPUs (AMD EPYC).", "r²SCAN single point with band energies, 4 runs (8 atoms): from 5 s (16 k-points, bands at 4 k-points) to 10 s (75 k-points, bands at 61 k-points) on 4 vCPUs (AMD EPYC), summing to 30 s.", "r²SCAN single point with band energies (128 atoms, 1 k-point, bands at 9 k-points): 2.5 min on 16 vCPUs (AMD EPYC).", "The learned potential PET-MAD, relaxations of the shaken end members, with the choice of their supercell (128 atoms): 48 s on 4 vCPUs (AMD EPYC).", "HSE06 single point with band energies, 4 runs (8 atoms, bands at 4 k-points): from 11 s (16 k-points) to 21 s (75 k-points) on 16 vCPUs (AMD EPYC), summing to 63 s.", "icet and the learned potential PET-MAD, search for a special quasirandom structure, and its relaxation to start DFT from (128 atoms): 93 s on 4 vCPUs (AMD EPYC).", "r²SCAN+SOC single point with band energies, 2 runs (8 atoms, 16 k-points, bands at 4 k-points): 8 to 13 s each on 4 vCPUs (AMD EPYC).", "HSE06 single point with unfolded bands (128 atoms, 1 k-point, bands at 3 k-points): 58 min on 32 vCPUs (AMD EPYC).", "Together these used 33 vCPU-hours.", "Its runs, timed or not, include those on its pure end members."]}}